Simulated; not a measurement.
{"formula": "MgNi4Sn5", "space_group": "C2/m", "property": "relaxed structure and formation energy", "method": {"name": "r²SCAN", "program": "dft", "known_error": "On alloys and other crystals with few anions or none in our tests, it missed measured formation enthalpies by 0.05 eV per atom and volumes by 1.5% on average. Its competing phases and elements may have used any of our builds. Put on one zero, their energies agreed within 0.13 meV per atom in nine of ten, but about one magnetic run in fifty ended in another state."}, "notes": ["A learned potential took the relaxation's first steps, and DFT finished it. No distortion of lower symmetry was looked for, except any that an order of spins or orbitals brings, so the crystal may be unstable against one.", "The values with spin–orbit coupling rest on a further run, with no atom moved. All the others leave it out.", "The hull is built from a list of measured and predicted phases of these elements, in the same method. Most of those were relaxed by a learned potential and then loosely by DFT, which in a few left the potential's cell as it was.", "In our tests the cohesive energies of 22 transition metals missed by 0.4 eV per atom on average, and a compound carries its elements' errors in proportion.", "The states at the Fermi level are averaged over about 0.1 eV.", "A label such as Ni1 counts that element's sites, in the structure's order.", "The formation energy is relative to hcp Mg, ferromagnetic fcc Ni and grey Sn.", "Our list of phases has no other structure of this formula, so none was compared.", "r²SCAN puts grey tin, the reference for Sn, about 0.1 eV per atom too far below white tin, the metal (against the real difference in Mehl et al., arXiv:2010.07168). So a metal's formation energy can be about 0.1 eV too high for each Sn atom, as our fit to measured intermetallics also finds, with a wide scatter. That changes its energy above the hull only where elemental Sn is a competing phase."], "values": {"formation_energy_eV_per_atom": -0.114, "energy_above_hull_meV_per_atom": 94, "cohesive_energy_eV_per_atom": 3.78, "band_gap_eV": 0.0, "states_at_fermi_level_per_eV_per_atom": 0.36, "unenhanced_sommerfeld_coefficient_mJ_per_K2_per_mol_of_atoms": 0.85, "density_g_per_cm3": 7.94, "volume_Å3_per_atom": 17.83, "magnetic_order": "none", "formation_energy_with_spin_orbit_eV_per_atom": -0.111, "band_gap_with_spin_orbit_eV": 0.0, "states_at_fermi_level_with_spin_orbit_per_eV_per_atom": 0.36, "dimensions_of_bonding": 3, "is_polar": false, "nearest_neighbours_Å": {"Ni–Sn": 2.58, "Mg–Ni": 2.68}, "neighbours": {"Mg": "6 Ni (2 at 2.68 and 4 at 2.72 Å) and 6 Sn (4 at 3.05 and 2 at 3.15 Å)", "Ni1": "7 Sn at 2.62 to 2.74 Å, 1 Mg at 2.68 Å and 2 Ni at 3.00 Å", "Ni2": "6 Sn at 2.58 to 2.72 Å, 2 Mg at 2.72 Å and 3 Ni (2 at 3.00 and 1 at 3.10 Å)", "Sn1": "6 Ni (2 at 2.63 and 4 at 2.69 Å), 4 Sn at 3.09 Å and 2 Mg at 3.15 Å", "Sn2": "5 Ni at 2.66 to 2.74 Å and 6 Sn at 3.02 to 3.28 Å", "Sn3": "5 Ni at 2.58 to 2.73 Å, 4 Sn (1 at 3.02, 2 at 3.13 and 1 at 3.28 Å) and 2 Mg at 3.05 Å"}, "lowest_mixture_of_other_formulas": [{"formula": "NiSn", "space_group": "P6_3/mmc", "share_of_atoms": 0.6, "formation_energy_eV_per_atom": -0.21}, {"formula": "MgNiSn", "space_group": "Pnma", "share_of_atoms": 0.3, "formation_energy_eV_per_atom": -0.274, "structure_is_from": "Alexandria"}, {"formula": "Sn", "share_of_atoms": 0.1}], "energy_above_that_mixture_meV_per_atom": 94}, "structure": {"cell": {"a": 12.906, "b": 4.391, "c": 6.294, "beta": 91.61}, "sites": [["Mg", "2a", 0, 0, 0], ["Ni", "4i", 0.1658, 0, 0.752], ["Ni", "4i", 0.4924, 0, 0.2535], ["Sn", "2c", 0, 0, 0.5], ["Sn", "4i", 0.3313, 0, 0.5094], ["Sn", "4i", 0.3363, 0, 0.9892]], "relaxed_in": "r²SCAN", "before_relaxation": {"source": "a calculated one from the Alexandria database", "space_group": "C2/m", "cell": {"a": 13.074, "b": 4.435, "c": 6.388, "beta": 91.98}, "sites": [["Mg", "2a", 0, 0, 0], ["Ni", "4i", 0.1637, 0, 0.7543], ["Ni", "4i", 0.493, 0, 0.252], ["Sn", "2c", 0, 0, 0.5], ["Sn", "4i", 0.3307, 0, 0.5084], ["Sn", "4i", 0.336, 0, 0.9881]]}}, "notes_on_the_results": {"notes": ["No lower state came from starting with parallel spins."]}, "run_times": {"relaxation_and_ground_state": ["The learned potential PET-OMat, first guess at the structure, which DFT may not use (10 atoms): 8 s on 4 vCPUs (Intel Xeon).", "r²SCAN single point, 2 runs (10 atoms): 18 s (48 k-points, spin-polarised) and 22 s (192 k-points, light settings) on 4 vCPUs (Intel Xeon).", "r²SCAN single point, 3 runs (10 atoms): from 6 s to 8 s (both of those: 192 k-points, spin-polarised, light settings) on 16 vCPUs (AMD EPYC), summing to 21 s.", "r²SCAN relaxation (10 atoms, 216 k-points, 5 steps): 8 s on 16 vCPUs (AMD EPYC).", "r²SCAN single point with band energies (10 atoms, 270 k-points, bands at 356 k-points): 11 s on 16 vCPUs (AMD EPYC).", "r²SCAN single point with density of states (10 atoms, 120 k-points, 960-point k-mesh for the density of states): 8 s on 16 vCPUs (AMD EPYC).", "r²SCAN+SOC single point with density of states (10 atoms, 120 k-points, 960-point k-mesh for the density of states): 33 s on 16 vCPUs (AMD EPYC).", "Together these used 25 vCPU-minutes."]}}